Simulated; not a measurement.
{"formula": "Sr2YbIrO6", "space_group": "P2_1/c", "property": "electric field gradients and quadrupole couplings", "method": {"name": "r²SCAN", "program": "dft", "known_error": "These runs use the DFT code's usual PAW data, as the ground state did."}, "notes": ["The gradients are for atoms at rest. Vzz is the tensor's principal value of largest size. A coupling is the size of eQVzz/h, for the isotope's tabulated quadrupole moment Q (Stone, IAEA, INDC(NDS)-0833, 2021). A site's number counts its element's sites in the structure's order.", "Spin–orbit coupling is left out, which can move the gradients at and beside Yb and Ir. In our tests it moved some heavy elements' by next to nothing, and Bi's in Bi₂Se₃ by over half.", "The gradients are those of the magnetic state, whose order, uneven filling of the orbitals or slight distortion can give a site a gradient or an asymmetry that the structure's symmetry forbids. Where it makes a site's atoms differ, the largest is given. An NQR line leaves out the hyperfine field of that order, which would split it.", "The gradient at Ir depends on how its open d shell is filled, which spin–orbit coupling, left out here, can change. In our tests on four salts of Fe with nearly degenerate d orbitals, the splittings were mostly 1.6 to 3 times too large.", "The remaining notes are on the crystal's structure and ground state.", "r²SCAN binds trivalent Yb too weakly, by about 0.6 eV for each Yb atom beyond its usual error, and divalent YbCl₂ by 0.4, in our tests against measurement. It also puts Yb's filled 4f levels too high, which narrows the gap of a compound of divalent Yb or closes it.", "The magnetic orders were compared without spin–orbit coupling, which is strong on Ir, and can change which is lowest.", "r²SCAN can give a metal moments that are too large, or that the real one lacks, and can choose the wrong order."], "caution": "Some of these results are doubtful; see the notes after them.", "values": {"sites": {"Sr": {"Vzz_1e21_V_per_m2": -4.14, "asymmetry": 0.58, "isotope": "87Sr", "quadrupole_coupling_size_MHz": 30.5, "highest_NQR_line_MHz": 4.94}, "Yb": {"Vzz_1e21_V_per_m2": null}, "Ir": {"Vzz_1e21_V_per_m2": 11.6, "asymmetry": 0.5, "Vzz_axis": "at 25° to its shortest bond (to O)", "isotope": "191Ir", "quadrupole_coupling_size_MHz": 229, "highest_NQR_line_MHz": 119}, "O1": {"Vzz_1e21_V_per_m2": 7.21, "asymmetry": 0.1, "isotope": "17O", "quadrupole_coupling_size_MHz": 4.47, "highest_NQR_line_MHz": 1.34}, "O2": {"Vzz_1e21_V_per_m2": 6.87, "asymmetry": 0.16, "isotope": "17O", "quadrupole_coupling_size_MHz": 4.26, "highest_NQR_line_MHz": 1.27}, "O3": {"Vzz_1e21_V_per_m2": 7.25, "asymmetry": 0.2, "isotope": "17O", "quadrupole_coupling_size_MHz": 4.49, "highest_NQR_line_MHz": 1.34}}}, "structure": {"cell": {"a": 5.756, "b": 5.755, "c": 9.936, "beta": 125.03}, "sites": [["Sr", "4e", 0.2572, 0.03, 0.7515], ["Yb", "2a", 0, 0, 0], ["Ir", "2d", 0.5, 0, 0.5], ["O", "4e", 0.1973, 0.0122, 0.2637], ["O", "4e", 0.2664, 0.7031, 0.0339], ["O", "4e", 0.333, 0.229, 0.0359]], "relaxed_in": "r²SCAN", "starting_structure": "a guess, made by putting other elements into another crystal's structure, and relaxing or resizing it with learned potentials"}, "ground_state": {"method": "r²SCAN", "program": "dft", "energy_above_hull_meV_per_atom": 0, "magnetic_order": "ferromagnetic"}, "notes_on_the_results": {"notes": ["In 10²¹ V/m², Vzz comes out as +5.17 (asymmetry 0.73) at Yb. That isn't given as a value, since the f shell may be partly filled, and this calculation can't be relied on for which of its orbitals are filled.", "By Löwdin's projections in the DFT code, Ir's d orbitals hold 6.73 electrons, and dxy + dx²−y² − (dxz + dyz)/2 − dz² is +0.17, with z along the axis of Vzz. These counts move charge from anions to cations, so they compare only between sites with like neighbours, and to about 0.03 electron. A positive imbalance makes Vzz more positive, but uneven p orbitals, which aren't counted, often outweigh it.", "The gradient at Ir is less sure than the known error says.", "At Sr, O1, O2 and O3, a coarser mesh of k-points may change the gradient by up to a quarter, or by 0.04 × 10²¹ V/m² where it is small.", "The remaining notes are on the crystal's structure and ground state.", "With an open 4f shell on Yb, the crystal may really have a gap: in our tests r²SCAN left none in NaYbS₂, to which HSE06 gave 2.2 eV."]}, "run_times": {"this_property": ["r²SCAN single point with electric field gradients (20 atoms, 672 k-points, spin-polarised): 3.8 min on 16 vCPUs (Intel Xeon).", "r²SCAN single point with electric field gradients on a coarser k-mesh as a check (20 atoms, 350 k-points, spin-polarised): 72 s on 16 vCPUs (Intel Xeon).", "r²SCAN single point, with its SCF unconverged (20 atoms, 384 k-points, spin-polarised): 9.1 min on 16 vCPUs (Intel Xeon).", "r²SCAN single point (20 atoms, 384 k-points, spin-polarised): 11 min on 32 vCPUs (Intel Xeon).", "Together these used 9.5 vCPU-hours."]}}